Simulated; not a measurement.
{"formula": "Al8SbAs7", "space_group": "F-43m", "property": "a dopant's or impurity's charge states, levels and formation energy", "of": {"defect": "Fe on Al's site", "site": ["Al", "16e", 0.13, 0.13, 0.13]}, "series": ["Guests on Al's site in Al8SbAs7 (F-43m)", "Fe on Al's site in different crystals"], "results": {"r²SCAN": {"method": {"name": "r²SCAN supercell at one k-point, searched from several starting structures in PBEsol, corrected for its size, and set against HSE06's band edges, with the energies of the states that are stable or nearly so from a larger supercell of 128 atoms at four k-points", "program": "VASP 6.6.1 for the supercells and the alignment of the band edges, and our DFT code for the host's permittivities, gap in HSE06 and competing phases, with our own scripts for the search, the relaxations and the size correction", "known_error": "As it's run here, against 45 measured levels of 3d metals on a site (19 in Si or Ge), this method was 0.21 eV off on average, or 17% of the gap (101% at worst), and mostly too high, where guessing mid-gap is 24% off. Any that it didn't find in the gap (8) count as at its edge. That missed our pass mark, since it often mistook the change from one guest to another. As it's run here, 30 levels of 3d metals were 0.19 eV from measured ones on average, or 22% of their mean depth, and mostly too high. Any that it didn't find in the gap (1) count as at its edge. The tests of the method as it's run here weren't blind: the calculation, and our rules for which values count, were refined after results on those cases had been seen, though nothing was fitted to them. With earlier builds and no larger supercell, a blind test passed our mark on 28 levels of Ti to Cu, nearly all in tetrahedral semiconductors, whose depths were 0.18 eV from measured ones on average (21% of the mean depth), though both in gaps of over 3.5 eV were 0.8 eV too high. Formation energies were checked only for 8 interstitial 3d metals in Si, and were 0.43 eV (16%) from measured ones on average, and mostly too low.", "formation_energies": "They are VASP's, all raised by 0.01 eV, which is our DFT code's difference from it on single points at a charge of 0, each with its own elements. That is because VASP's PAW files here are lighter."}, "values": {"host_band_gap_in_HSE06_eV": 1.65, "stable_charges": [0, -1], "further_charges_may_be_stable": true, "transition_levels": [{"charges": "0/-1", "above_valence_band_eV": 1.16, "below_conduction_band_eV": 0.49}], "formation_energy_with_fermi_level_at_valence_band_top_eV": {"+2": 1.77, "0": 1.41, "-1": 2.57, "-2": 4.77}, "formation_energy_with_fermi_level_in_mid_gap_eV": 1.41, "growth_for_these_energies": {"favours_the_defect": "most", "chemical_potentials_from_elements_at_0_K_eV": {"Fe": -0.07, "Al": -0.54}, "in_equilibrium_with": ["the phases into which the crystal would decompose, in its place", "elemental Sb", "solid Fe₂Al from Alexandria", "solid AlSb from the Materials Project"]}, "unpaired_electrons": {"0": 5, "-1": 4}, "capture_of_a_carrier": {"check_of_the_relaxation_energy": {"method": "r²SCAN in VASP, on its own structures, corrected for each cell's size", "in_the_first_supercell_at_one_k_point_eV": 0.09, "in_128_atoms_with_four_k_points_eV": 0.11}, "charge_before": -1, "captures": "hole", "zero_phonon_line_eV": 1.16, "relaxation_energy_eV": 0.09, "mean_phonon_energy_meV": null, "huang_rhys_factor": null, "classical_barrier_to_nonradiative_capture_eV": null, "emission_peak_if_radiative_eV": 1.07, "emission_width_at_300_K_eV": 0.16}}, "bader_charges": {"method": "Bader's partition of r²SCAN's density in our DFT code, on VASP's structures and spins, in units of e. They are usually much smaller than formal charges.", "by_the_cell's_charge": {"0": {"guest": 0.78, "atom_that_it_replaces": 2.07, "nearest_neighbours": [{"element": "Sb", "count": 1, "mean_charge": -1.57, "in_the_perfect_crystal": -1.97}, {"element": "As", "count": 3, "mean_charge": -1.8, "in_the_perfect_crystal": -2.09}]}, "−1": {"guest": 0.68, "atom_that_it_replaces": 2.07, "nearest_neighbours": [{"element": "Sb", "count": 1, "mean_charge": -1.71, "in_the_perfect_crystal": -1.97}, {"element": "As", "count": 3, "mean_charge": -1.89, "in_the_perfect_crystal": -2.09}]}}}, "second_code": {"method": "Our DFT code repeated the stable states in r²SCAN as single points on VASP's structures and spins, with its own PAW files and its own energies of the elements. It then searched each for a lower electronic state, with the spin free and the atoms held. The structures, the band edges, any change in a larger supercell and any hydrogen-like estimate are taken from the first calculation, so those aren't checked.", "levels_above_valence_band": {"(0/−1)": {"VASP_eV": 1.16, "dft_eV": 1.15, "difference_as_percent_of_the_gap": -0.5}}, "formation_energy_from_the_elements_in_mid_gap": {"VASP_eV": 1.87, "dft_eV": 1.88, "difference_as_percent": 0.3}, "search_by_charge": {"0": "It found no state more than 0.05 eV lower.", "−1": "It found no state more than 0.05 eV lower."}}}, "HSE06": {"method": {"name": "HSE06 supercell at one k-point, with the atoms relaxed from where r²SCAN left them after a search in PBEsol, and corrected for its size, with r²SCAN's changes of energy in a larger supercell of 128 atoms at four k-points", "program": "Our DFT code, after the semilocal runs in VASP 6.6.1, with our own scripts for the search, the relaxations and the size correction", "known_error": "As it's run here, against 45 measured levels of 3d metals on a site (19 in Si or Ge), this method was 0.18 eV off on average, or 16% of the gap (101% at worst), where guessing mid-gap is 24% off. Any that it didn't find in the gap (7) count as at its edge. That missed our pass mark, since it often mistook the change from one guest to another. As it's run here, 30 levels of 3d metals were 0.18 eV from measured ones on average, or 21% of their mean depth. Any that it didn't find in the gap (5) count as at its edge. The tests of the method as it's run here weren't blind: the calculation, and our rules for which values count, were refined after results on those cases had been seen, though nothing was fitted to them."}, "values": {"host_band_gap_eV": 1.66, "stable_charges": [0, -1], "further_charges_may_be_stable": true, "transition_levels": [{"charges": "0/-1", "above_valence_band_eV": 0.78, "below_conduction_band_eV": 0.88}], "capture_of_a_carrier": {"check_of_the_relaxation_energy": {"method": "r²SCAN in VASP, on its own structures, corrected for each cell's size", "in_the_first_supercell_at_one_k_point_eV": 0.1, "in_128_atoms_with_four_k_points_eV": 0.11}, "charge_before": 0, "captures": "electron", "zero_phonon_line_eV": 0.88, "relaxation_energy_eV": 0.1, "mean_phonon_energy_meV": null, "huang_rhys_factor": null, "classical_barrier_to_nonradiative_capture_eV": null, "emission_peak_if_radiative_eV": 0.79, "emission_width_at_300_K_eV": 0.17}}}, "DD-RSH-CAM": {"method": {"name": "DD-RSH-CAM supercell at one k-point, with the atoms relaxed from where r²SCAN left them after a search in PBEsol, and corrected for its size, with r²SCAN's changes of energy in a larger supercell of 128 atoms at four k-points", "program": "Our DFT code, after the semilocal runs in VASP 6.6.1, with our own scripts for the search, the relaxations and the size correction", "known_error": "As it's run here, against 42 measured levels of 3d metals on a site (19 in Si or Ge), this method was 0.23 eV off on average, or 19% of the gap (89% at worst), where guessing mid-gap is 24% off. Any that it didn't find in the gap (7) count as at its edge. That missed our pass mark, since it often mistook the change from one guest to another. It gave no value for 3 more. As it's run here, 27 levels of 3d metals were 0.44 eV from measured ones on average, or 51% of their mean depth. We count that as a miss. Any that it didn't find in the gap (7) count as at its edge. It gave no value for 3 more, which may be the harder ones. The tests of the method as it's run here weren't blind: the calculation, and our rules for which values count, were refined after results on those cases had been seen, though nothing was fitted to them."}, "values": {"host_band_gap_eV": 1.78, "stable_charges": [0, -1], "further_charges_may_be_stable": true, "transition_levels": [{"charges": "0/-1", "above_valence_band_eV": 0.76, "below_conduction_band_eV": 1.02}], "capture_of_a_carrier": {"check_of_the_relaxation_energy": {"method": "r²SCAN in VASP, on its own structures, corrected for each cell's size", "in_the_first_supercell_at_one_k_point_eV": 0.1, "in_128_atoms_with_four_k_points_eV": 0.11}, "charge_before": 0, "captures": "electron", "zero_phonon_line_eV": 1.02, "relaxation_energy_eV": 0.1, "mean_phonon_energy_meV": null, "huang_rhys_factor": null, "classical_barrier_to_nonradiative_capture_eV": null, "emission_peak_if_radiative_eV": 0.92, "emission_width_at_300_K_eV": 0.17}}}}, "agreement": "The functionals r²SCAN, HSE06 and DD-RSH-CAM agree that this defect can turn negative (an acceptor level), and that it is stable at a charge of 0 and −1. A level counts here however deep it is, and needn't dope the crystal. Further charges may be stable in each. The one level that can be compared is (0/−1): r²SCAN, HSE06 and DD-RSH-CAM put it 70%, 47% and 43% of the way up their gaps, and differ by 27% of the gap. These results aren't independent: the hybrids start from r²SCAN's structures and spins, or from each other's, and try no other charge, and r²SCAN takes HSE06's band edges.", "formation_energy_from_the_elements_in_mid_gap": {"about": "The guest comes from its element at 0 K, and any atom that it replaces returns to its own, so no compound limits their chemical potentials. The Fermi level is in the middle of HSE06's gap, and each method has its own lowest charge there. The elements have r²SCAN's structures and magnetic orders in each method, but for weak moments and moves worth under 0.05 eV, and any change that r²SCAN found in a larger supercell is added in each. Unless it's noted otherwise, the r²SCAN and rev-vdW-DF2 values are VASP's, shifted by our DFT code's difference from it on single points in r²SCAN. The HSE06 value comes from the same code and supercells as its levels, with no dispersion forces. The rev-vdW-DF2 value comes from single points in VASP on r²SCAN's structures and spins, at each charge within 0.5 eV of the lowest in r²SCAN. HSE06's and rev-vdW-DF2's formation energies haven't been checked against measurements. The charge in mid-gap is 0 in r²SCAN, −1 in HSE06, 0 in rev-vdW-DF2. HSE06's value rests on elemental Fe, and a hybrid is poorly suited to a magnetic metal.", "r²SCAN": {"program": "VASP, shifted towards our DFT code", "charge": 0, "energy_eV": 1.88}, "HSE06": {"program": "our DFT code", "charge": -1, "energy_eV": 1.49, "by_charge_with_fermi_level_at_valence_band_top_eV": {"0": 1.54, "−1": 2.32}}, "rev-vdW-DF2": {"program": "VASP, shifted towards our DFT code", "charge": 0, "energy_eV": 2.13}, "agreement": {"on_the_sign": "they agree", "spread_eV": 0.64, "spread_as_percent_of_the_mean_size": 35}}, "explaining_quantities": {"about": "These are for the first supercell, and the charges that came out stable, except those whose energy is only an estimate. Each functional relaxes from the last one's structure, and stops once it's predicted to gain under 8 meV more (16 in r²SCAN, after its first step), so distances may be a few hundredths of an Å off its own minimum, or still the last one's. One k-point can split bonds that should be equal, by as much as 6% for a soft centre in a narrow gap, and so a splitting of that size doesn't show a real distortion. A guest's move off its site may be false too. Orbitals are Kohn–Sham ones at the supercell's one k-point, which misses the band edges, and count from that functional's own valence-band top with no correction for the cell's charge, so they aren't transition levels. The nearest atoms needn't all be bonded.", "host_band_edges_on_r²SCAN's_structure_with_the_mean_potentials_aligned": {"r²SCAN": {"valence_band_top_eV": 0.0, "conduction_band_bottom_eV": 1.37}, "HSE06": {"valence_band_top_eV": -0.25, "conduction_band_bottom_eV": 1.4}}, "host_static_permittivity_in_r²SCAN_principal_values": [10.5, 10.5, 10.5], "r²SCAN": {"moments_and_shares": "within VASP's atomic spheres", "nearest_atoms_of_the_replaced_atom_Å": {"As": [2.46, 2.46, 2.46], "Sb": [2.59]}, "by_charge": {"0": {"nearest_atoms_Å": {"As": [2.43, 2.43, 2.43], "Sb": [2.6]}, "guest_off_its_site_Å": 0.1, "largest_move_of_a_host_atom_Å": 0.09, "the_cell's_moment_μB": 5, "moment_on_the_guest_μB": 3.56, "highest_filled_orbital": {"eV": 0.18, "percent_on_the_guest": 17}, "lowest_empty_orbital": {"eV": 1.0, "percent_on_the_guest": 85}}, "-1": {"nearest_atoms_Å": {"As": [2.43, 2.43, 2.44], "Sb": [2.59]}, "guest_off_its_site_Å": 0.11, "largest_move_of_a_host_atom_Å": 0.11, "the_cell's_moment_μB": 4, "moment_on_the_guest_μB": 3.26, "highest_filled_orbital": {"eV": 0.75, "percent_on_the_guest": 91}, "lowest_empty_orbital": {"eV": 1.65, "percent_on_the_guest": 84}}}}, "HSE06": {"moments_and_shares": "Hirshfeld's and Voronoi's, in our DFT code", "nearest_atoms_of_the_replaced_atom_Å": {"As": [2.46, 2.46, 2.46], "Sb": [2.58]}, "by_charge": {"0": {"nearest_atoms_Å": {"As": [2.45, 2.45, 2.45], "Sb": [2.62]}, "guest_off_its_site_Å": 0.11, "largest_move_of_a_host_atom_Å": 0.07, "the_cell's_moment_μB": 5, "moment_on_the_guest_μB": 3.82, "highest_filled_orbital": {"eV": 0.05, "percent_on_the_guest": 8}, "lowest_empty_orbital": {"eV": 1.42, "percent_on_the_guest": 39}}, "-1": {"nearest_atoms_Å": {"As": [2.46, 2.47, 2.48], "Sb": [2.6]}, "guest_off_its_site_Å": 0.11, "largest_move_of_a_host_atom_Å": 0.08, "the_cell's_moment_μB": 4, "moment_on_the_guest_μB": 3.53, "highest_filled_orbital": {"eV": 0.32, "percent_on_the_guest": 12}, "lowest_empty_orbital": {"eV": 2.15, "percent_on_the_guest": 5}}}}, "DD-RSH-CAM": {"moments_and_shares": "Hirshfeld's and Voronoi's, in our DFT code", "nearest_atoms_of_the_replaced_atom_Å": {"As": [2.46, 2.46, 2.46], "Sb": [2.58]}, "by_charge": {"0": {"nearest_atoms_Å": {"As": [2.48, 2.48, 2.49], "Sb": [2.65]}, "guest_off_its_site_Å": 0.11, "largest_move_of_a_host_atom_Å": 0.07, "the_cell's_moment_μB": 5, "moment_on_the_guest_μB": 4.14, "highest_filled_orbital": {"eV": -0.04, "percent_on_the_guest": 5}, "lowest_empty_orbital": {"eV": 1.46, "percent_on_the_guest": 37}}, "-1": {"nearest_atoms_Å": {"As": [2.51, 2.51, 2.52], "Sb": [2.64]}, "guest_off_its_site_Å": 0.11, "largest_move_of_a_host_atom_Å": 0.11, "the_cell's_moment_μB": 4, "moment_on_the_guest_μB": 3.77, "highest_filled_orbital": {"eV": 0.23, "percent_on_the_guest": 9}, "lowest_empty_orbital": {"eV": 2.29, "percent_on_the_guest": 2}}}}}, "structure": {"host": {"relaxed_in": "r²SCAN", "relaxed_by": "our DFT code", "cell": {"a": 11.485}, "sites": [["Al", "16e", 0.13, 0.13, 0.13], ["Al", "16e", 0.6246, 0.6246, 0.6246], ["Sb", "4a", 0, 0, 0], ["As", "4b", 0.5, 0.5, 0.5], ["As", "24g", 0.5005, 0.25, 0.25]], "starting_structure": "an ordered model of a disordered alloy, made by putting other elements into a structure from the Materials Project or the Crystallography Open Database and relaxing it with the learned potential PET-OMat"}, "defect_in_r²SCAN": {"supercell_vectors_Å": [[0.0, 11.485, 0.0], [-11.485, 0.0, 0.0], [0.0, 0.0, 11.485]], "the_16_nearest_atoms_from_the_guest_by_charge_Å": {"0": [["As", 1.31, 1.31, -1.57], ["As", 1.32, -1.57, 1.31], ["As", -1.57, 1.32, 1.31], ["Sb", -1.49, -1.49, -1.52], ["Al", -0.06, 2.7, 2.69], ["Al", 2.7, -0.06, 2.69], ["Al", 2.7, 2.7, -0.08], ["Al", -0.11, -2.99, 2.76], ["Al", -2.99, -0.11, 2.76], ["Al", 2.77, -2.99, -0.13], ["Al", -2.99, 2.77, -0.13], ["Al", -0.12, 2.76, -3.0], ["Al", 2.76, -0.12, -3.0], ["Al", -3.02, -3.02, -0.07], ["Al", -0.04, -3.03, -3.04], ["Al", -3.03, -0.04, -3.04]], "-1": [["As", -1.58, 1.32, 1.3], ["As", 1.35, -1.56, 1.28], ["As", 1.33, 1.29, -1.58], ["Sb", -1.48, -1.5, -1.51], ["Al", -0.06, 2.67, 2.65], ["Al", 2.72, -0.1, 2.67], ["Al", 2.71, 2.68, -0.13], ["Al", -0.07, -2.98, 2.71], ["Al", -2.97, -0.12, 2.73], ["Al", -2.97, 2.75, -0.14], ["Al", -0.08, 2.73, -3.0], ["Al", 2.77, -2.99, -0.13], ["Al", 2.76, -0.11, -3.01], ["Al", -3.0, -3.03, -0.12], ["Al", -3.0, -0.09, -3.05], ["Al", -0.06, -3.02, -3.04]]}}}, "notes": {"on all the methods": ["Charges from +3 to −3 were calculated, in a supercell of 64 atoms whose images lie 11.5 Å apart. There, at one mean-value k-point, away from Γ, VASP relaxed 108 defect structures with PBEsol, and then, with r²SCAN, the best at each charge that the defect held. A relaxation stops, often at its first step in the second functional, once it is predicted to gain under 4 meV more in the first or 8 meV in the second (16 after its first step), and that gain is counted. One that runs out of steps may have up to 50 meV left. The size correction (after Kumagai and Oba) uses a static permittivity of 10.5. Of the structures in PBEsol, 32 began from random distortions on the reported site, at charges of +2, +1, 0 and −1. Where PBEsol left other forms near the best there, the lowest few were relaxed in r²SCAN too. That stage found no clearly lower state that is counted. Each of two sites of Al had its own search through the charges. The numbers here are for the site Al1, on which the defect costs least in r²SCAN, to within 0.05 eV, at a charge of 0.", "The levels on the other site are only for information, and are from r²SCAN's energies in the first supercell, counted from HSE06's valence-band top. On Al2 it costs 0.16 eV more in mid-gap, and has (0/−1) at 0.92 eV.", "Only the nearest neighbours are listed, so longer bonds may be left out.", "An element's sites are numbered in the order in which the structure lists them.", "Every value leaves out spin–orbit coupling, which in r²SCAN narrows the host's gap by 0.13 eV (9%).", "The host was relaxed with its symmetry kept. On a coarser k-mesh that both codes took, VASP's gap with the supercell's PAW files differs from our DFT code's in HSE06 by +0.020 eV (+1.2%), and in DD-RSH-CAM by +0.085 eV (+4.8%). The conduction-band bottom is set by our DFT code's gap, so depths below it from VASP's cells would change by as much against VASP's own.", "DD-RSH-CAM's share of exact exchange comes from the electronic permittivity in r²SCAN, and wasn't made self-consistent. Fitted to the screening in the random-phase approximation on r²SCAN's bands, its inverse range is 1.18 Å⁻¹.", "The search can still miss a lower structure. In 91 settled defects of a random sample, twelve further random starting structures at each charge that they held lowered the least energy at some Fermi level by over 0.1 eV in 11, in r²SCAN's first supercell. The median of those falls was 0.4 eV (17% of the gap), and the largest 1.9 eV. Counting unstable charges too, 27 of 424 states fell by over 0.1 eV. This record's values include no such further random structures.", "To scale any error here, 0.1 eV is 6% of this crystal's gap in HSE06. The tests and other runs of ours that the methods' notes cite mostly used earlier builds of the programs."], "on r²SCAN": ["Aligned by the mean electrostatic potential, HSE06's valence-band top lies 0.25 eV below r²SCAN's, and its conduction-band bottom 0.03 eV above r²SCAN's, whose gap is 1.37 eV with the supercell's settings. Unless it is said below, a deep level stays put while those edges move, so its depth changes by that edge's shift.", "With r²SCAN, VASP also relaxed the states that are stable or nearly so in a larger supercell, of 128 atoms whose images lie 16.2 Å apart, and corrected them likewise. That changed their energies by +0.17 eV at +2, +0.02 eV at 0 and +0.03 eV at −1. In that cell they and the perfect crystal were last relaxed with four k-points in place of one, which by itself changed their energies by up to 0.01 eV, except that a state with a trapped or a widely spread carrier kept one, and takes that change from a state without it. The results include those changes, while the structures and the relaxation that follows a capture are the first cell's. Any other charge takes the change of the nearest one that was repeated. Counting from the valence-band top, the first cell alone gave (0/−1) at 1.15 eV.", "No positive state was found to be stable in the gap (though the crossing (+2/0) lies only 0.18 eV inside the valence band).", "At a charge of −1, with four unpaired electrons and 94% of the atoms' spin on one Fe, it has 3 As at 2.43 Å and 1 Sb at 2.59 Å, where Al had 3 As at 2.46 Å and 1 Sb at 2.59 Å. At a charge of 0, with five unpaired electrons and 87% of the atoms' spin on one Fe, it has 3 As at 2.43 Å and 1 Sb at 2.60 Å, where Al had 3 As at 2.46 Å and 1 Sb at 2.59 Å.", "These energies put the crystal 20 meV per atom above its competing phases of other formulas, which is within the functional's error, so it is taken as level with them, which narrows the chemical potentials' range or fixes them.", "At a charge of −1 the defect can capture a hole from the valence-band top, which frees 1.16 eV. The atoms then move, by 0.9 amu^½ Å in mass-weighted distance, and give 0.09 eV to phonons, so the emission peaks at 1.07 eV. Of that relaxation, 0.03 eV is the correction for the cell's size, mostly for the ions' polarisation beyond it. The motion and its forces are only those within the cell. They relax too little within the cell for the phonons' energy to be told from noise, but by a classical estimate the band is 0.16 eV wide at half its height at 300 K. As it came, that energy is 39 meV, for a Huang–Rhys factor of 2.3, which is only for information. The two states' parabolas cross 3.2 eV up, which is the classical barrier to capture without light. Any error in HSE06's gap passes into these energies. This isn't the light of a transition within Fe's own d or f shells, which wasn't calculated. With so little relaxation the barrier can't be told from noise either. In our tests of an earlier version of this method in GaN, emission peaks were 0.15 to 0.9 eV too low, or 4 to 26% of its gap.", "Where Fe has a partly filled d or f shell, its levels are less sure, since r²SCAN misplaces such a shell.", "These further numbers aren't settled. A state at a charge of +1 isn't counted, since a carrier is too loosely held for this method to be trusted on its energy. If it is counted, then by r²SCAN's own states, at +3, +2, +1, 0, −1, −2 and −3, (+1/0) lies 0.03 eV above the valence-band top. A carrier in a wide orbital is counted from its band edge there, and moves with it from r²SCAN to HSE06. The energy of so spread a hole depends on the cell. At its one k-point, the perfect crystal's highest filled level lies 0.14 eV below the valence-band top.", "With the Fermi level at the valence-band top, the formation energy is 7.42 eV at a charge of −3. By these runs that charge is never stable, and in a larger cell the defect may not keep it.", "At a charge of +2, where it isn't stable, the last carriers may be the band's own, which only so small a cell holds near the defect.", "The chemical potentials rest on energies at 0 K in r²SCAN, by our DFT code, of the elements, the host and any competing phases, each relaxed within its symmetry and searched for lower magnetic states in small cells. Those phases were picked from lists of known and predicted crystals by earlier calculations and learned potentials' estimates, so one may have been missed. Unmeasured cells that seem to be only the host with a little of the guest weren't counted.", "The potentials depend on a compound of which our lists have no measured structure. If it isn't really so stable, the defect would usually cost less."], "on HSE06": ["Our DFT code then relaxed the perfect cell and six of the defect's structures in HSE06, on the same lattice. The perfect cell's atoms moved by up to 0.01 Å, which gained 0.00 eV, and the defect's structures were given the same moves beforehand. The valence-band top and the gap of 1.66 eV are HSE06's by our DFT code for the crystal's own cell, whose atoms were relaxed likewise, but on a k-mesh and with its symmetry kept. That widened the gap by 0.01 eV.", "At each structure's end our DFT code searched for a lower electronic state, with the net spin free. The atoms were held in that search, so it can miss a state that is lower only once they have moved. For the states that count it found none more than 0.03 eV lower.", "With r²SCAN, VASP also relaxed the states that are stable or nearly so in a larger supercell, of 128 atoms whose images lie 16.2 Å apart, and corrected them likewise. That changed their energies by +0.17 eV at +2, +0.02 eV at 0 and +0.03 eV at −1. In that cell they and the perfect crystal were last relaxed with four k-points in place of one, which by itself changed their energies by up to 0.01 eV, except that a state with a trapped or a widely spread carrier kept one, and takes that change from a state without it. HSE06 wasn't run in that cell, and its energies at those charges are given the same changes. Any other charge takes the change of the nearest one that was repeated.", "As the Fermi level rises through the gap, the defect's charge goes from 0 to −1. (0/−1) lies 0.78 eV above the valence-band top and 0.88 eV below the conduction-band bottom. No positive state was found to be stable in the gap.", "Counting from the valence-band top, the study from r²SCAN's energies, in HSE06's gap of 1.65 eV on r²SCAN's structure, has (0/−1) at 1.16 eV.", "At a charge of −1, with four unpaired electrons and 88% of the atoms' spin on one Fe, it has 3 As at 2.47 Å and 1 Sb at 2.60 Å, where Al had 3 As at 2.46 Å and 1 Sb at 2.58 Å. At a charge of 0, with five unpaired electrons and 77% of the atoms' spin on one Fe, it has 3 As at 2.45 Å and 1 Sb at 2.62 Å, where Al had 3 As at 2.46 Å and 1 Sb at 2.58 Å.", "In HSE06 some of the charge is in a band at a charge of +2 and −3, so those are left out.", "The defect's own relaxation in HSE06 gained 0.02 eV at 0, 0.04 eV at −1 and 0.03 eV at −2.", "At a charge of 0 the defect can capture an electron from the conduction-band bottom, which frees 0.88 eV. The atoms then move, by 0.9 amu^½ Å in mass-weighted distance, and give 0.10 eV to phonons, so the emission peaks at 0.79 eV. Of that relaxation, 0.03 eV is the correction for the cell's size, mostly for the ions' polarisation beyond it. The motion and its forces are only those within the cell. They relax too little within the cell for the phonons' energy to be told from noise, but by a classical estimate the band is 0.17 eV wide at half its height at 300 K. As it came, that energy is 41 meV, for a Huang–Rhys factor of 2.4, which is only for information. The two states' parabolas cross 1.6 eV up, which is the classical barrier to capture without light. Any error in HSE06's gap passes into these energies. This isn't the light of a transition within Fe's own d or f shells, which wasn't calculated. With so little relaxation the barrier can't be told from noise either. This hybrid's light, as it's calculated here, wasn't checked against measurement.", "Where Fe has a partly filled d or f shell, its levels are less sure, since its starting structures and spins come from semilocal functionals, and a hybrid too can misplace such a shell.", "These further numbers aren't settled. A state at a charge of +1 isn't counted, since a carrier is held only weakly or loosely, and a distortion that wasn't calculated might trap it. If it is counted, then by HSE06's own states, at +2, +1, 0, −1, −2 and −3, (+1/0) lies 0.03 eV above the valence-band top. The energy of so spread a hole depends on the cell. At its one k-point, the perfect crystal's highest filled level lies 0.19 eV below the valence-band top, and the hole gains up to 0.09 eV by exchange with itself."], "on DD-RSH-CAM": ["Our DFT code then relaxed the perfect cell and six of the defect's structures in DD-RSH-CAM, on the same lattice. The perfect cell's atoms moved by up to 0.01 Å, which gained 0.00 eV, and the defect's structures were given the same moves beforehand. The valence-band top and the gap of 1.78 eV are DD-RSH-CAM's by our DFT code for the crystal's own cell, whose atoms were relaxed likewise, but on a k-mesh and with its symmetry kept. That hardly changed the gap. DD-RSH-CAM's share of exact exchange falls from 100% at short range to 12% at long range, which is the inverse of the crystal's electronic permittivity, and is half way between at 0.4 Å.", "At each structure's end our DFT code searched for a lower electronic state, with the net spin free. The atoms were held in that search, so it can miss a state that is lower only once they have moved. For the states that count it found none more than 0.03 eV lower.", "With r²SCAN, VASP also relaxed the states that are stable or nearly so in a larger supercell, of 128 atoms whose images lie 16.2 Å apart, and corrected them likewise. That changed their energies by +0.17 eV at +2, +0.02 eV at 0 and +0.03 eV at −1. In that cell they and the perfect crystal were last relaxed with four k-points in place of one, which by itself changed their energies by up to 0.01 eV, except that a state with a trapped or a widely spread carrier kept one, and takes that change from a state without it. DD-RSH-CAM wasn't run in that cell, and its energies at those charges are given the same changes. Any other charge takes the change of the nearest one that was repeated.", "As the Fermi level rises through the gap, the defect's charge goes from 0 to −1. (0/−1) lies 0.76 eV above the valence-band top and 1.02 eV below the conduction-band bottom. No positive state was found to be stable in the gap.", "Counting from the valence-band top, the study from r²SCAN's energies, in HSE06's gap of 1.7 eV, has (0/−1) at 1.16 eV. That puts (0/−1) 0.49 eV below HSE06's conduction-band bottom.", "At a charge of −1, with four unpaired electrons and 94% of the atoms' spin on one Fe, it has 3 As at 2.52 Å and 1 Sb at 2.64 Å, where Al had 3 As at 2.46 Å and 1 Sb at 2.58 Å. At a charge of 0, with five unpaired electrons and 83% of the atoms' spin on one Fe, it has 3 As at 2.49 Å and 1 Sb at 2.65 Å, where Al had 3 As at 2.46 Å and 1 Sb at 2.58 Å.", "In DD-RSH-CAM some of the charge is in a band at a charge of +2, −2 and −3, so those are left out.", "The defect's own relaxation in DD-RSH-CAM gained 0.06 eV at 0 and 0.11 eV at −1.", "At a charge of 0 the defect can capture an electron from the conduction-band bottom, which frees 1.02 eV. The atoms then move, by 1.0 amu^½ Å in mass-weighted distance, and give 0.10 eV to phonons, so the emission peaks at 0.92 eV. Of that relaxation, 0.03 eV is the correction for the cell's size, mostly for the ions' polarisation beyond it. The motion and its forces are only those within the cell. They relax too little within the cell for the phonons' energy to be told from noise, but by a classical estimate the band is 0.17 eV wide at half its height at 300 K. As it came, that energy is 40 meV, for a Huang–Rhys factor of 2.6, which is only for information. The two states' parabolas cross 2.0 eV up, which is the classical barrier to capture without light. Any error in DD-RSH-CAM's gap passes into these energies. This isn't the light of a transition within Fe's own d or f shells, which wasn't calculated. With so little relaxation the barrier can't be told from noise either. This hybrid's light, as it's calculated here, wasn't checked against measurement.", "Where Fe has a partly filled d or f shell, its levels are less sure, since its starting structures and spins come from semilocal functionals, and a hybrid too can misplace such a shell.", "These further numbers aren't settled. A state at a charge of +1 isn't counted, since a carrier is held only weakly or loosely, and a distortion that wasn't calculated might trap it. If it is counted, then by DD-RSH-CAM's own states, at +2, +1, 0, −1, −2 and −3, (+1/0) lies 0.03 eV above the valence-band top. The energy of so spread a hole depends on the cell. At its one k-point, the perfect crystal's highest filled level lies 0.19 eV below the valence-band top, and the hole gains up to 0.19 eV by exchange with itself."]}, "run_times": ["HSE06 single point, with a search for lower states, in our DFT code, 2 runs (64 atoms): 432 to 906 s each on 8 vCPUs (AMD EPYC, Intel Xeon).", "HSE06 relaxation, with a search for lower states, in our DFT code, 7 runs (64 atoms): 186 to 4,082 s each on 8 vCPUs (AMD EPYC, Intel Xeon).", "HSE06 band edges of the host in our DFT code, 2 runs (16 atoms): 21 to 51 s each on 16 vCPUs (AMD EPYC, Intel Xeon).", "HSE06 relaxation of the host's own cell in our DFT code (16 atoms): 30 s on 8 vCPUs (AMD EPYC).", "DD-RSH-CAM single point, with a search for lower states, in our DFT code, 2 runs (64 atoms): 386 to 2,249 s each on 8 vCPUs (AMD EPYC, Intel Xeon).", "DD-RSH-CAM relaxation, with a search for lower states, in our DFT code, 7 runs (64 atoms): 284 to 8,974 s each on 8 vCPUs (AMD EPYC, Intel Xeon).", "DD-RSH-CAM band edges of the host in our DFT code (16 atoms): 75 s on 16 vCPUs (Intel Xeon).", "DD-RSH-CAM relaxation of the host's own cell in our DFT code (16 atoms): 45 s on 8 vCPUs (AMD EPYC).", "HSE06 single point of a reference in our DFT code, 2 runs (1 atoms): 7 to 43 s each on 8 vCPUs (AMD EPYC).", "r²SCAN single point, with a search for lower states, in our DFT code, 3 runs (64 atoms): 108 to 493 s each on 8 vCPUs (Intel Xeon).", "r²SCAN single point of a reference in our DFT code, 2 runs (1 atoms): 3 to 4 s each on 8 vCPUs (AMD EPYC)."]}